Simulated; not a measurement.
{"formula": "Sr2Pd3AuSn4", "space_group": "P-4m2", "property": "optical response and colour of a metal", "method": {"name": "r²SCAN", "program": "dft", "known_error": "In our tests on 21 metals, its reflectance near 633 nm missed the measured one by 4 percentage points in the median, but by 19 to 28 in copper, TiN and AuAl₂, and in an earlier test by 38 in VN."}, "notes": ["The spectrum is that of independent particles, without local fields or spin–orbit coupling. The free electrons' damping isn't calculated, but taken as 0.1 eV. The transitions between bands are smeared by 0.1 eV, and their lifetimes, which would smooth peaks and dips, are left out.", "A reflectance is a flat surface's at normal incidence, and the colour is that of its mirror reflection in daylight. They and ε are means over polarisations. The film is free-standing and has that mean ε, and the sunlight is AM1.5G. The sphere is far smaller than the wavelength, and a value for a range is a mean over photon energy.", "The lowest plasmon is taken as the first energy at which ε₁ rises through zero with an ε₂ under 2, or under 5 if that zero is sharp. The strongest peak of energy loss can lie far higher. Over 8 eV ε₁ often grazes zero, so the plasmon can be many eV wide, and another zero could have counted. Its energy hasn't been tested against measurement."], "values": {"unscreened_plasma_energy_of_free_electrons_eV": 4.88, "least_unscreened_plasma_energy_over_polarisations_eV": 3.3, "polarisation_of_plasmon_and_onset": "across c", "lowest_plasmon_eV": 11.53, "interband_onset_eV": null, "reflectance_percent": {"450 nm": 48, "550 nm": 62, "633 nm": 68, "650 nm": 69}, "permittivity_at_633_nm": {"ε1": -9.8, "ε2": 10}, "interband_ε2": {"0.5 eV": 74, "0.75 eV": 40, "1 eV": 28, "1.25 eV": 24, "1.5 eV": 19, "2 eV": 9.4, "3 eV": 4.8, "5 eV": 6.5}, "plasmonic_quality_−ε1/ε2_at_633_nm": 0.98, "colour_CIELAB": {"L*": 83, "a*": -1, "b*": 13, "C*": 13}, "sunlight_absorbed_by_an_opaque_piece_percent": 33, "daylight_through_a_10_nm_film_percent": 42, "width_of_hyperbolic_range_eV": 0.0, "absorption_of_a_small_sphere_in_water_um2_per_um3": {"400 to 700 nm": 35, "700 to 1350 nm": 4.9}, "mean_interband_ε2_from_800_to_2500_nm": 34}, "structure": {"cell": {"a": 4.665, "c": 10.871}, "sites": [["Sr", "2g", 0, 0.5, 0.2458], ["Pd", "1a", 0, 0, 0], ["Pd", "2g", 0, 0.5, 0.627], ["Au", "1b", 0.5, 0.5, 0], ["Sn", "1c", 0.5, 0.5, 0.5], ["Sn", "1d", 0, 0, 0.5], ["Sn", "2g", 0, 0.5, 0.8714]], "relaxed_in": "r²SCAN", "starting_structure": "a calculated one from the Alexandria database"}, "ground_state": {"method": "r²SCAN", "program": "dft", "energy_above_hull_meV_per_atom": 13, "magnetic_order": "none"}, "notes_on_the_results": {"notes": ["The free electrons' plasma energy is 4.88 eV (5.5 across c and 3.3 along c). The plasmon is given for light polarised across c, where the crystal conducts best. That polarisation's ε₁ first rises through zero at 3.44 eV, but with an ε₂ of 5.1 that is too damped to count as a plasmon. The lowest zero that is sharp, or has little loss, is the plasmon at 11.53 eV. By axis, the lowest plasmons are: none under 8 eV (a zero at 3.44 eV is too damped) across c and 2.92 eV along c.", "Up to 8 eV, the mean ε₂ of the transitions between bands has a local peak of 7.4 at 4.6 eV. For light polarised across c, the ε₂ of the transitions between bands is already over 1 at 0.3 eV, the lowest energy that is looked at, so no onset is given. A clear window, in which it stays under 1 just above the plasmon, is looked for only where the plasmon lies under 5 eV.", "At 633 nm, depending on the polarisation, it reflects 67% across c and 69% along c, a contrast of 2 points.", "Between 0.5 and 5 eV, a small sphere of it in water absorbs with its most prominent peak at 2.72 eV, where its cross-section for each volume is 55 μm² per μm³ and ε is −2.2 + 3.3i for the polarisation that absorbs most. By 5 eV that cross-section has risen further, to 70. The sphere's plasmon needs ε₁ near −3.5 and a small ε₂.", "From 2.93 eV to 3.43 eV, ε₁ is negative for one polarisation and positive for another, and that is the widest of several such stretches. But to count as hyperbolic it has to be larger in size than ε₂ in both, and no such range is 0.05 eV wide. Within that stretch it comes nearest at 3.06 eV, where ε is −2.3 + 5.4i across c and 1.5 + 3.4i along c."]}, "run_times": {"this_property": ["r²SCAN single point with independent-particle optics (10 atoms, 256 k-points, 128-point k-mesh for the optics, 170 bands, k·p interpolation between the k-points): 2.5 min on 4 vCPUs (AMD EPYC)."]}}